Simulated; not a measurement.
{"formula": "SrRuF6", "space_group": "P-1", "property": "a calculation that gave no result", "of": {"calculation": "magnetocrystalline anisotropy", "settings": {"functional": "r2SCAN", "self-consistent": false}}, "method": {"name": "magnetocrystalline anisotropy, for the crystal as relaxed in r²SCAN", "program": "dft"}, "notes": ["The remaining notes are on the crystal's structure and ground state.", "r²SCAN can choose the wrong magnetic order, or give one to a crystal that really has none."], "caution": "The crystal's structure or ground state is in some doubt; see the notes after the results.", "structure": {"cell": {"a": 4.637, "b": 4.672, "c": 4.894, "alpha": 97.51, "beta": 97.85, "gamma": 98.33}, "sites": [["Sr", "1a", 0, 0, 0], ["Ru", "1h", 0.5, 0.5, 0.5], ["F", "2i", 0.1634, 0.2628, 0.573], ["F", "2i", 0.2541, 0.5612, 0.1649], ["F", "2i", 0.4369, 0.8401, 0.7456]], "relaxed_in": "r²SCAN", "starting_structure": "a calculated one from the Open Quantum Materials Database"}, "ground_state": {"method": "r²SCAN", "program": "dft", "energy_above_hull_meV_per_atom": 0, "magnetic_order": "ferromagnetic", "kind_of_order_is_decided_in_this_method": false}, "notes_on_the_results": {"notes": ["The anisotropy is not settled, since second variation couldn't be solved, and self-consistent runs alone aren't made for an order of so low a symmetry. The finest k-mesh has 168 points, with a smearing of 0.05 eV.", "The remaining notes are on the crystal's structure and ground state.", "The crystal's relaxation began in space group R-3 with 8 atoms in the primitive cell, and didn't keep that symmetry.", "The magnetic order is undecided, since the lowest states are too close to rank with confidence.", "Without a U, the gap in r²SCAN of a compound with moments on an open d shell can be several times too narrow.", "The ground state leaves out spin–orbit coupling, which is strong on Ru, and can change or remove the moments, and with them the order and any gap."]}, "run_times": {"this_calculation": ["r²SCAN single point with force-theorem magnetic anisotropy, stopped by an error (8 atoms, 168 k-points, spin-polarised): 28 s on 16 vCPUs (AMD EPYC).", "r²SCAN single point (8 atoms, 168 k-points, spin-polarised): 40 s on 4 vCPUs (AMD EPYC).", "pymatgen, Ewald sums of magnetic dipoles: 1 s on 4 vCPUs (Intel Xeon).", "Together these used 10 vCPU-minutes."]}}